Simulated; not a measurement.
{"material": "amorphous Sn₅₅Si₂₈In₁₇ oxide", "family": "amorphous oxide semiconductors", "design": {"base": "Sn", "second": "In", "second_percent": 17, "third": "Si", "third_percent": 28, "fourth": null, "fourth_percent": 0}, "nominal_atomic_percent": {"In": 5.83, "O": 65.69, "Si": 9.61, "Sn": 18.87}, "method": "One cell of this glass, which learned potentials quenched from the melt and DFT then relaxed. One cell's values scatter about the glass's. Springs kept the hot anions from pairing. So fast a quench leaves more disorder than a real glass has, and the composition may really crystallise or unmix. VASP then calculated the cells in r²SCAN+rVV10 at one k-point, without spin. A cell counts as relaxed if no force is over 0.15 eV/Å. A learned potential proposes how the ions follow a strain or a field, and directions in which it slides are pinned. That can leave one cell's modulus a fifth too high. The moduli are Voigt's averages, an upper bound. Neighbours are counted within 1.32 times the cation's usual distance to its three nearest anions, and their means are over the cations. The mean bond length averages each kind of bond's median. The formation energy is from the elements' crystals and molecules, whose runs had their own cutoff and k-meshes, with no correction. The electrons' responses are plain r²SCAN's. ε∞ is from our DFT code, by perturbation theory on a 3×3×3 mesh, with the cells as VASP had relaxed them. The ions' part of κ is VASP's, with Born charges from a finite field at one k-point. The spectrum is VASP's, of independent electrons on a 3×3×3 mesh, with the empty bands raised by HSE06's shift. Tauc's line is fitted where α is 30,000 to 200,000 per cm, and no gap is given where it ends well below the cells' lowest transitions. The index is at 633 nm, from our DFT code's ε∞, with that spectrum's dispersion.", "check_against_measurements": {"summary": "Against measurements on dense films and bulk glasses of oxides and oxynitrides, this method's mean error, and its root-mean-square error in a change, were: density 1% low and 5% (45 cases); Young's modulus 18% low and 21% (29 cases); index 1% high and 3% (34 cases); dielectric constant κ 3% low and 37% (76 cases); Tauc gap 13% low and 23% (31 cases, and 1 with no value). Over amorphous materials of all sorts, they were 1% high and 2% for 50 bond lengths, and 1% high and 13% for 53 coordination numbers. No formation energy or thermal conductivity was compared. Those cases had ε∞ from VASP's finite field at one k-point, so the index and κ with our DFT code's ε∞ haven't been compared with measurements.", "properties": {"density": {"bar": "met", "least_change_taken_as_resolved": "12%"}, "Young's modulus": {"bar": "missed, with an error in a change of 21% (23% among films), against a bar of 11% and 64% for predicting no change", "least_change_taken_as_resolved": "26%"}, "refractive index": {"bar": "missed, with an error in a change of 4.1% among films, against a bar of 3.5% and 19% for predicting no change", "least_change_taken_as_resolved": "7%"}, "dielectric constant κ": {"bar": "missed, with an error in a change of 37% (45% among films), against a bar of 15% and 90% for predicting no change", "least_change_taken_as_resolved": "57%"}, "mean bond length": {"bar": "missed, with an error in a change of 2.7% among films, against a bar of 2% and 22% for predicting no change", "least_change_taken_as_resolved": "4%"}, "mean coordination number": {"bar": "missed, with an error in a change of 13% (15% among films), against a bar of 10% and 69% for predicting no change", "least_change_taken_as_resolved": "17%"}}}, "atoms_in_the_cell": {"In": 6, "O": 65, "Si": 9, "Sn": 19}, "density_g_per_cm3": 5.781, "youngs_modulus_gpa": 116.088, "mean_coordination": 5.353, "mean_bond_length_angstrom": 1.993, "formation_energy_ev_per_atom": -2.065, "static_dielectric_constant": 13.558, "refractive_index": 1.998, "tauc_gap_ev": 2.714, "bulk_modulus_gpa": 99.85, "shear_modulus_gpa": 44.436, "electronic_dielectric_constant": 3.841, "hse06_gap_between_levels_at_gamma_ev": 2.57, "failures": [], "structure_from_the_learned_potential": {"cubic_cell_side_angstrom": 10.721, "positions_angstrom": {"In": [[2.58, 8.668, 3.779], [6.917, 3.065, 6.035], [1.675, 1.593, 2.835], [1.792, 6.781, 6.807], [7.576, 6.953, 5.671], [5.934, 5.109, 8.415]], "O": [[6.242, 3.474, 10.113], [0.706, 1.751, 4.758], [0.085, 10.533, 6.663], [1.203, 8.035, 5.28], [9.281, 2.925, 9.325], [1.879, 5.658, 8.702], [8.149, 1.738, 0.419], [5.711, 1.11, 6.753], [7.73, 8.794, 3.946], [3.447, 3.55, 9.066], [10.359, 10.13, 3.95], [7.401, 3.588, 8.009], [6.147, 9.647, 8.496], [9.897, 10.042, 1.253], [4.533, 8.884, 2.705], [3.825, 1.315, 3.15], [1.726, 0.567, 8.787], [6.738, 9.719, 1.217], [0.83, 8.024, 8.302], [0.993, 5.16, 1.541], [4.703, 6.772, 9.215], [3.387, 0.734, 0.604], [9.632, 3.887, 3.478], [4.54, 4.742, 3.356], [3.839, 7.24, 6.374], [7.657, 5.74, 9.841], [2.954, 6.575, 0.511], [6.046, 6.698, 4.232], [4.57, 0.906, 9.115], [5.541, 6.687, 1.068], [1.379, 8.953, 0.146], [0.569, 8.05, 2.542], [2.646, 5.023, 5.946], [5.639, 2.562, 4.542], [8.67, 8.016, 9.0], [1.759, 10.276, 2.357], [7.054, 3.882, 2.209], [3.12, 10.164, 5.245], [9.39, 10.544, 9.193], [3.816, 3.639, 1.227], [10.665, 4.605, 5.755], [2.153, 3.56, 3.548], [8.036, 7.073, 1.894], [0.181, 2.459, 1.584], [6.014, 8.926, 5.868], [8.389, 1.359, 3.555], [5.693, 1.67, 1.268], [9.377, 6.452, 4.211], [8.988, 2.384, 6.261], [3.372, 9.386, 7.943], [5.931, 10.717, 4.018], [9.257, 8.145, 6.208], [2.96, 1.858, 6.201], [9.544, 5.687, 7.958], [8.076, 4.82, 5.539], [1.004, 3.698, 10.176], [4.231, 8.869, 10.714], [10.161, 6.41, 10.434], [3.047, 6.645, 3.644], [9.297, 4.23, 0.891], [1.049, 3.35, 7.637], [7.135, 1.183, 8.996], [8.037, 10.614, 5.882], [5.359, 4.555, 6.443], [6.581, 6.845, 7.45]], "Si": [[9.458, 4.896, 4.659], [4.405, 7.248, 0.026], [0.588, 9.383, 1.6], [1.912, 4.008, 8.887], [0.205, 3.942, 0.834], [6.965, 9.855, 4.966], [7.674, 2.642, 9.509], [9.017, 6.483, 9.257], [5.894, 0.482, 8.245]], "Sn": [[4.483, 0.981, 5.099], [10.151, 8.258, 4.333], [1.644, 3.377, 5.53], [9.625, 0.843, 5.094], [4.919, 10.647, 1.871], [6.397, 7.923, 2.61], [9.653, 3.748, 7.557], [4.416, 2.429, 10.434], [8.331, 10.447, 0.104], [9.824, 9.177, 7.849], [2.967, 10.172, 9.812], [8.805, 2.614, 2.17], [5.226, 3.045, 2.675], [1.249, 7.044, 10.101], [7.58, 5.412, 1.058], [2.789, 5.137, 2.349], [4.417, 5.757, 5.107], [2.064, 0.068, 6.893], [5.121, 8.234, 7.556]]}}, "structure_relaxed_by_dft": {"cubic_cell_side_angstrom": 10.677, "positions_angstrom": {"In": [[2.559, 8.635, 3.771], [6.895, 3.029, 6.016], [1.701, 1.573, 2.795], [1.756, 6.764, 6.753], [7.533, 6.866, 5.713], [5.836, 5.032, 8.423]], "O": [[6.202, 3.45, 10.058], [0.754, 1.717, 4.742], [0.104, 10.463, 6.607], [1.159, 7.97, 5.206], [9.264, 2.932, 9.303], [1.849, 5.655, 8.66], [8.108, 1.726, 0.412], [5.706, 1.07, 6.737], [7.764, 8.766, 3.946], [3.496, 3.608, 8.98], [10.356, 10.075, 3.917], [7.377, 3.556, 7.981], [6.108, 9.583, 8.524], [9.828, 10.072, 1.246], [4.519, 8.882, 2.757], [3.835, 1.273, 3.111], [1.702, 0.688, 8.697], [6.689, 9.679, 1.193], [0.799, 8.012, 8.255], [0.995, 5.134, 1.532], [4.634, 6.844, 9.226], [3.243, 0.827, 0.577], [9.622, 3.796, 3.477], [4.551, 4.719, 3.335], [3.815, 7.238, 6.338], [7.583, 5.716, 9.843], [2.901, 6.632, 0.532], [6.052, 6.67, 4.214], [4.538, 0.898, 9.092], [5.481, 6.743, 1.118], [1.319, 8.967, 0.106], [0.497, 7.993, 2.463], [2.65, 5.012, 5.922], [5.639, 2.534, 4.508], [8.58, 8.009, 8.964], [1.777, 10.199, 2.335], [7.041, 3.841, 2.187], [3.132, 10.097, 5.237], [9.39, 10.509, 9.137], [3.815, 3.663, 1.194], [10.641, 4.599, 5.723], [2.163, 3.545, 3.514], [8.029, 7.113, 1.859], [0.197, 2.407, 1.559], [6.094, 8.809, 5.923], [8.352, 1.327, 3.574], [5.635, 1.623, 1.217], [9.329, 6.375, 4.116], [8.982, 2.362, 6.242], [3.323, 9.352, 7.941], [5.961, 10.632, 4.09], [9.234, 8.035, 6.166], [2.997, 1.867, 6.155], [9.456, 5.677, 7.913], [8.051, 4.767, 5.507], [1.077, 3.655, 10.142], [4.169, 8.965, 0.087], [10.078, 6.39, 10.388], [3.04, 6.627, 3.621], [9.287, 4.197, 0.899], [1.064, 3.34, 7.593], [7.114, 1.156, 8.98], [8.092, 10.517, 5.944], [5.337, 4.521, 6.416], [6.525, 6.749, 7.489]], "Si": [[9.431, 4.848, 4.622], [4.358, 7.313, 0.086], [0.548, 9.365, 1.588], [1.931, 4.009, 8.827], [0.236, 3.898, 0.822], [6.996, 9.788, 5.017], [7.653, 2.628, 9.482], [8.918, 6.468, 9.217], [5.864, 0.46, 8.235]], "Sn": [[4.497, 0.946, 5.059], [10.058, 8.196, 4.255], [1.662, 3.369, 5.49], [9.626, 0.827, 5.079], [4.793, 10.547, 1.716], [6.386, 7.942, 2.623], [9.624, 3.74, 7.527], [4.384, 2.444, 10.371], [8.268, 10.387, 0.05], [9.744, 9.137, 7.773], [2.843, 10.188, 9.757], [8.784, 2.548, 2.158], [5.211, 3.01, 2.645], [1.205, 7.037, 10.053], [7.637, 5.402, 1.11], [2.797, 5.13, 2.329], [4.412, 5.738, 5.082], [2.064, 0.098, 6.837], [5.088, 8.171, 7.575]]}}, "run_times": ["r²SCAN response to a field in our DFT code, 4 runs (99 to 102 atoms): 26 to 32 s each on one H100."]}